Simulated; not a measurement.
{"formula": "Sc4Se3S2", "space_group": "C2/m", "property": "electric field gradients and quadrupole couplings", "method": {"name": "r²SCAN", "program": "dft", "known_error": "In our tests on 74 crystals, 83 quadrupole couplings of various elements lay typically 10% from the measured ones, and within 25% four times in five, though small ones can be far off."}, "notes": ["The gradients are for atoms at rest. Vzz is the tensor's principal value of largest size. A coupling is the size of eQVzz/h, for the isotope's tabulated quadrupole moment Q (Stone, IAEA, INDC(NDS)-0833, 2021). A site's number counts its element's sites in the structure's order."], "caution": "Some of these results are doubtful; see the notes after them.", "structure": {"cell": {"a": 12.704, "b": 3.807, "c": 9.387, "beta": 121.43}, "sites": [["Sc", "4i", 0.2068, 0, 0.3174], ["Sc", "4i", 0.4061, 0, 0.1097], ["Se", "2a", 0, 0, 0], ["Se", "4i", 0.196, 0, 0.7941], ["S", "4i", 0.3929, 0, 0.6085]], "relaxed_in": "r²SCAN", "starting_structure": "a calculated one from the Alexandria database"}, "values": {"sites": {"Sc1": {"Vzz_1e21_V_per_m2": 0.51, "asymmetry": 0.21, "Vzz_axis": "along c", "isotope": "45Sc", "quadrupole_coupling_size_MHz": 2.72, "highest_NQR_line_MHz": 0.581}, "Sc2": {"Vzz_1e21_V_per_m2": -1.5, "asymmetry": 0.07, "Vzz_axis": "along its bonds to S and Se", "isotope": "45Sc", "quadrupole_coupling_size_MHz": 7.98, "highest_NQR_line_MHz": 1.71}, "Se1": {"Vzz_1e21_V_per_m2": 1.09, "asymmetry": 0.24}, "Se2": {"Vzz_1e21_V_per_m2": -3.24, "asymmetry": 0.07}, "S": {"Vzz_1e21_V_per_m2": -0.59, "asymmetry": 0.65, "isotope": "33S", "quadrupole_coupling_size_MHz": 0.982, "highest_NQR_line_MHz": 0.525}}}, "ground_state": {"method": "r²SCAN", "program": "dft", "energy_above_hull_meV_per_atom": 37, "magnetic_order": "none"}, "notes_on_the_results": {"notes": ["At Se1, Se2 and S, a coarser mesh of k-points may change the gradient by up to a quarter, or by 0.04 × 10²¹ V/m² where it is small."]}, "run_times": {"this_property": ["r²SCAN single point with electric field gradients, 2 runs (9 atoms): 13 s (960 k-points) and 28 s (2,304 k-points) on 16 vCPUs (AMD EPYC)."]}}